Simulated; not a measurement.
{"material": "Al₀.₇₅Ga₀.₂₅P₀.₈₁₂₅Sb₀.₁₈₇₅/Si₀.₀₆₂₅Ge₀.₉₃₇₅ on GaAs(110)", "family": "junctions between semiconductors of different families", "design": {"substrate": "GaAs", "face": "110", "first": "Al0.75Ga0.25P0.8125Sb0.1875", "second": "Si0.0625Ge0.9375"}, "junction": "Al₀.₇₅Ga₀.₂₅P₀.₈₁₂₅Sb₀.₁₈₇₅/Si₀.₀₆₂₅Ge₀.₉₃₇₅ on GaAs(110)", "substrate": "GaAs", "face": "110", "method": "VASP. Each layer is strained to the substrate's lattice and relaxed in r²SCAN+rVV10. Its band edges are HSE06's, plus the shift that spin–orbit coupling gives the valence edge in r²SCAN. A superlattice of the two, relaxed in r²SCAN, lines them up. An alloy's conduction edge is the centre of its lowest unfolded valley. Its valence edge comes from the centre of its cell's three top levels, split again by the standard three-band formula, with its parents' calculated splitting under this strain and the cell's own strength of spin–orbit coupling.", "check_against_measurements": {"summary": "Against 14 measured junctions between families, the barrier for holes missed by 0.38 eV on average and by up to 0.75. Ten have germanium or its tin alloy as one side, six of them from one laboratory, and all ten steps came out too large in size. Only two join a III–V to a II–VI, and both came out about 0.2 eV too small. The other two, with silicon and copper chloride, came out 0.6 eV too small, and silicon-rich layers were left out of these rules after that was seen. Ten were measured on (001), where the offset depends on the interface's make-up, and all were calculated on (110). Barriers for electrons missed by 0.34 on average, their changes were no better than predicting none, and the gaps weren't scored.", "properties": {"barrier for holes": {"bar": "missed, with values 0.38 eV off on average against a bar of 0.34, though its error in a change is 0.17 where predicting no change has 0.49", "least_change_taken_as_resolved": "0.65 eV"}}, "failed": {"barrier for electrons": "an error in a change of 0.34 eV, against a bar of 0.17 and 0.33 for predicting no change"}}, "limits": "The atoms are at rest and the interfaces abrupt. Each layer is taken as coherent and uniform, whether or not it could be grown so. This method's gaps are mostly too small, by up to about 0.3 eV in cubic III–V compounds, 0.5 in cubic II–VI ones and 0.9 in ZnO, so it can close a narrow gap that is really open. Real interfaces between families mix and dope each other, which is left out. Against the centre of the top levels in cells of 256 atoms, in r²SCAN without spin–orbit coupling, an alloy's valence edge was mostly within 0.04 eV, but up to 0.12 too low in alloys of very unlike anions, whose highest, partly localised level lay up to 0.18 above it. The small cell also mixes the valleys, so the conduction edge can lie 0.3 eV above the cell's lowest level, and is then uncertain by about 0.1.", "definition": "A barrier is the step in energy that a carrier meets in passing from the first layer into the second, as the mean of the superlattice's two interfaces. For electrons it is the second layer's conduction edge less the first's, and for holes the first layer's valence edge less the second's.", "barriers_eV": {"HSE06": {"electrons": 0.054, "holes": -0.892}, "HSE06 with spin–orbit coupling": {"electrons": 0.054, "holes": -0.913}}, "alignment_as_calculated": "of type II, with electrons in the first layer and holes in the second, whose edges lie 0.68 eV apart, though its smaller barrier is near enough to zero for the method's error to change the type", "first_layer": {"material": "Al0.75Ga0.25P0.8125Sb0.1875", "cell": "one special quasirandom structure of 32 atoms", "unstrained_a_by_Vegards_law_A": 5.587, "mean_strain_in_plane_percent": 1.15, "strain_along_growth_axis_percent": -0.8, "mean_tensile_stress_in_plane_GPa": 2.1, "mean_bond_lengths_A": {"Al–P": 2.397, "Al–Sb": 2.6, "Ga–P": 2.395, "Ga–Sb": 2.599}, "band_gap_eV": {"HSE06": 1.656, "HSE06 with spin–orbit coupling": 1.595}, "HSE06_valleys_above_conduction_edge_eV": {"X": [0.06, 0.07, 0.0], "Δ": [0.15, 0.15, 0.12], "L": [0.7, 0.7, 0.86, 0.87], "Γ": [1.01]}, "splitting_of_top_two_valence_bands_from_its_parents_under_this_strain_eV": 0.099, "small_cells_own_highest_level_above_the_valence_edge_eV": 0.41, "structure_before_relaxing": {"cell_A": [[7.992, 0.0, 0.0], [0.0, 11.302, 0.0], [0.0, 0.0, 7.847]], "symbols": ["Al", "P", "Al", "P", "Al", "P", "Ga", "P", "Al", "P", "Al", "P", "Al", "P", "Ga", "P", "Al", "Sb", "Al", "P", "Ga", "P", "Al", "P", "Al", "Sb", "Al", "P", "Al", "Sb", "Ga", "P"], "positions_A": [[0.0, 0.0, 0.981], [0.0, 1.413, 2.943], [1.998, 2.826, 2.943], [1.998, 4.238, 0.981], [0.0, 0.0, 4.905], [0.0, 1.413, 6.866], [1.998, 2.826, 6.866], [1.998, 4.238, 4.905], [0.0, 5.651, 0.981], [0.0, 7.064, 2.943], [1.998, 8.476, 2.943], [1.998, 9.889, 0.981], [0.0, 5.651, 4.905], [0.0, 7.064, 6.866], [1.998, 8.476, 6.866], [1.998, 9.889, 4.905], [3.996, 0.0, 0.981], [3.996, 1.413, 2.943], [5.994, 2.826, 2.943], [5.994, 4.238, 0.981], [3.996, 0.0, 4.905], [3.996, 1.413, 6.866], [5.994, 2.826, 6.866], [5.994, 4.238, 4.905], [3.996, 5.651, 0.981], [3.996, 7.064, 2.943], [5.994, 8.476, 2.943], [5.994, 9.889, 0.981], [3.996, 5.651, 4.905], [3.996, 7.064, 6.866], [5.994, 8.476, 6.866], [5.994, 9.889, 4.905]]}, "structure_after_relaxing": {"cell_A": [[7.992, 0.0, 0.0], [0.0, 11.302, 0.0], [0.0, 0.0, 7.838]], "symbols": ["Al", "P", "Al", "P", "Al", "P", "Ga", "P", "Al", "P", "Al", "P", "Al", "P", "Ga", "P", "Al", "Sb", "Al", "P", "Ga", "P", "Al", "P", "Al", "Sb", "Al", "P", "Al", "Sb", "Ga", "P"], "positions_A": [[0.001, 0.054, 0.966], [0.0, 1.405, 2.941], [1.831, 2.895, 2.942], [1.922, 4.208, 0.955], [0.001, 0.056, 4.915], [-0.004, 1.416, 6.86], [1.963, 2.775, 6.859], [1.92, 4.209, 4.927], [0.001, 5.69, 0.957], [0.001, 7.078, 2.942], [1.857, 8.585, 2.941], [1.93, 9.936, 0.955], [0.002, 5.69, 4.926], [-0.0, 7.082, 6.859], [1.849, 8.549, 6.856], [1.932, 9.939, 4.924], [3.993, -0.12, 0.842], [3.996, 1.43, 2.93], [6.161, 2.896, 2.942], [6.075, 4.206, 0.953], [3.994, -0.097, 5.015], [3.995, 1.413, 6.862], [6.024, 2.778, 6.859], [6.077, 4.207, 4.929], [3.998, 5.393, 0.986], [3.994, 7.08, 2.941], [6.134, 8.585, 2.941], [6.06, 9.938, 0.954], [3.998, 5.391, 4.895], [3.997, 7.073, 6.858], [6.143, 8.55, 6.856], [6.059, 9.94, 4.924]]}}, "second_layer": {"material": "Si0.0625Ge0.9375", "cell": "one special quasirandom structure of 32 atoms", "unstrained_a_by_Vegards_law_A": 5.637, "mean_strain_in_plane_percent": 0.25, "strain_along_growth_axis_percent": -0.15, "mean_tensile_stress_in_plane_GPa": 0.5, "mean_bond_lengths_A": {"Ge–Ge": 2.449, "Si–Ge": 2.41}, "band_gap_eV": {"HSE06": 0.819, "HSE06 with spin–orbit coupling": 0.736}, "HSE06_valleys_above_conduction_edge_eV": {"L": [0.0, 0.0, 0.05, 0.04], "Δ": [0.2, 0.2, 0.21], "Γ": [0.21], "X": [0.38, 0.36, 0.35]}, "splitting_of_top_two_valence_bands_from_its_parents_under_this_strain_eV": 0.02, "small_cells_own_highest_level_above_the_valence_edge_eV": 0.003, "structure_before_relaxing": {"cell_A": [[7.992, 0.0, 0.0], [0.0, 11.302, 0.0], [0.0, 0.0, 7.96]], "symbols": ["Ge", "Si", "Ge", "Ge", "Ge", "Ge", "Ge", "Ge", "Ge", "Ge", "Ge", "Ge", "Ge", "Ge", "Ge", "Si", "Ge", "Ge", "Ge", "Ge", "Ge", "Ge", "Ge", "Ge", "Ge", "Ge", "Ge", "Ge", "Ge", "Ge", "Ge", "Ge"], "positions_A": [[0.0, 0.0, 0.995], [0.0, 1.413, 2.985], [1.998, 2.826, 2.985], [1.998, 4.238, 0.995], [0.0, 0.0, 4.975], [0.0, 1.413, 6.965], [1.998, 2.826, 6.965], [1.998, 4.238, 4.975], [0.0, 5.651, 0.995], [0.0, 7.064, 2.985], [1.998, 8.476, 2.985], [1.998, 9.889, 0.995], [0.0, 5.651, 4.975], [0.0, 7.064, 6.965], [1.998, 8.476, 6.965], [1.998, 9.889, 4.975], [3.996, 0.0, 0.995], [3.996, 1.413, 2.985], [5.994, 2.826, 2.985], [5.994, 4.238, 0.995], [3.996, 0.0, 4.975], [3.996, 1.413, 6.965], [5.994, 2.826, 6.965], [5.994, 4.238, 4.975], [3.996, 5.651, 0.995], [3.996, 7.064, 2.985], [5.994, 8.476, 2.985], [5.994, 9.889, 0.995], [3.996, 5.651, 4.975], [3.996, 7.064, 6.965], [5.994, 8.476, 6.965], [5.994, 9.889, 4.975]]}, "structure_after_relaxing": {"cell_A": [[7.992, 0.0, 0.0], [0.0, 11.302, 0.0], [0.0, 0.0, 7.96]], "symbols": ["Ge", "Si", "Ge", "Ge", "Ge", "Ge", "Ge", "Ge", "Ge", "Ge", "Ge", "Ge", "Ge", "Ge", "Ge", "Si", "Ge", "Ge", "Ge", "Ge", "Ge", "Ge", "Ge", "Ge", "Ge", "Ge", "Ge", "Ge", "Ge", "Ge", "Ge", "Ge"], "positions_A": [[0.001, 0.023, 1.023], [0.004, 1.408, 2.99], [1.97, 2.801, 2.985], [1.993, 4.233, 0.999], [0.028, -0.001, 4.948], [0.005, 1.408, 6.961], [1.997, 2.824, 6.965], [1.993, 4.233, 4.971], [0.005, 5.656, 0.995], [0.005, 7.072, 2.989], [1.998, 8.499, 3.012], [1.993, 9.898, 0.999], [-0.0, 5.65, 4.975], [0.005, 7.072, 6.961], [1.994, 8.505, 6.937], [1.994, 9.897, 4.97], [3.995, -0.002, 0.996], [3.991, 1.408, 2.989], [6.021, 2.794, 2.989], [5.998, 4.233, 0.999], [3.968, -0.025, 4.974], [3.991, 1.407, 6.96], [5.994, 2.817, 6.961], [5.998, 4.233, 4.971], [3.991, 5.649, 0.999], [3.991, 7.071, 2.989], [5.994, 8.475, 2.986], [5.999, 9.897, 0.999], [3.996, 5.643, 4.971], [3.991, 7.072, 6.961], [5.998, 8.481, 6.964], [5.998, 9.897, 4.971]]}}, "superlattice_before_relaxing": {"cell_A": [[7.992, 0.0, 0.0], [0.0, 11.302, 0.0], [0.0, 0.0, 31.597]], "symbols": ["Al", "P", "Al", "P", "Al", "P", "Ga", "P", "Al", "P", "Al", "P", "Al", "P", "Ga", "P", "Al", "Sb", "Al", "P", "Ga", "P", "Al", "P", "Al", "Sb", "Al", "P", "Al", "Sb", "Ga", "P", "Al", "P", "Al", "P", "Al", "P", "Ga", "P", "Al", "P", "Al", "P", "Al", "P", "Ga", "P", "Al", "Sb", "Al", "P", "Ga", "P", "Al", "P", "Al", "Sb", "Al", "P", "Al", "Sb", "Ga", "P", "Ge", "Si", "Ge", "Ge", "Ge", "Ge", "Ge", "Ge", "Ge", "Ge", "Ge", "Ge", "Ge", "Ge", "Ge", "Si", "Ge", "Ge", "Ge", "Ge", "Ge", "Ge", "Ge", "Ge", "Ge", "Ge", "Ge", "Ge", "Ge", "Ge", "Ge", "Ge", "Ge", "Si", "Ge", "Ge", "Ge", "Ge", "Ge", "Ge", "Ge", "Ge", "Ge", "Ge", "Ge", "Ge", "Ge", "Si", "Ge", "Ge", "Ge", "Ge", "Ge", "Ge", "Ge", "Ge", "Ge", "Ge", "Ge", "Ge", "Ge", "Ge", "Ge", "Ge"], "positions_A": [[0.001, 0.054, 0.966], [0.0, 1.405, 2.941], [1.831, 2.895, 2.942], [1.922, 4.208, 0.955], [0.001, 0.056, 4.915], [7.987, 1.416, 6.86], [1.963, 2.775, 6.859], [1.92, 4.209, 4.927], [0.001, 5.69, 0.957], [0.001, 7.078, 2.942], [1.857, 8.585, 2.941], [1.93, 9.936, 0.955], [0.002, 5.69, 4.926], [-0.0, 7.082, 6.859], [1.849, 8.549, 6.856], [1.932, 9.939, 4.924], [3.993, 11.182, 0.842], [3.996, 1.43, 2.93], [6.161, 2.896, 2.942], [6.075, 4.206, 0.953], [3.994, 11.205, 5.015], [3.995, 1.413, 6.862], [6.024, 2.778, 6.859], [6.077, 4.207, 4.929], [3.998, 5.393, 0.986], [3.994, 7.08, 2.941], [6.134, 8.585, 2.941], [6.06, 9.938, 0.954], [3.998, 5.391, 4.895], [3.997, 7.073, 6.858], [6.143, 8.55, 6.856], [6.059, 9.94, 4.924], [0.001, 0.054, 8.805], [0.0, 1.405, 10.779], [1.831, 2.895, 10.781], [1.922, 4.208, 8.793], [0.001, 0.056, 12.753], [7.987, 1.416, 14.698], [1.963, 2.775, 14.697], [1.92, 4.209, 12.766], [0.001, 5.69, 8.795], [0.001, 7.078, 10.78], [1.857, 8.585, 10.779], [1.93, 9.936, 8.794], [0.002, 5.69, 12.764], [-0.0, 7.082, 14.698], [1.849, 8.549, 14.695], [1.932, 9.939, 12.762], [3.993, 11.182, 8.68], [3.996, 1.43, 10.769], [6.161, 2.896, 10.781], [6.075, 4.206, 8.792], [3.994, 11.205, 12.854], [3.995, 1.413, 14.7], [6.024, 2.778, 14.697], [6.077, 4.207, 12.767], [3.998, 5.393, 8.824], [3.994, 7.08, 10.779], [6.134, 8.585, 10.779], [6.06, 9.938, 8.793], [3.998, 5.391, 12.733], [3.997, 7.073, 14.697], [6.143, 8.55, 14.695], [6.059, 9.94, 12.762], [0.001, 0.023, 16.699], [0.004, 1.408, 18.667], [1.97, 2.801, 18.662], [1.993, 4.233, 16.676], [0.028, 11.301, 20.624], [0.005, 1.408, 22.638], [1.997, 2.824, 22.642], [1.993, 4.233, 20.647], [0.005, 5.656, 16.672], [0.005, 7.072, 18.666], [1.998, 8.499, 18.689], [1.993, 9.898, 16.675], [7.992, 5.65, 20.652], [0.005, 7.072, 22.637], [1.994, 8.505, 22.614], [1.994, 9.897, 20.647], [3.995, 11.3, 16.672], [3.991, 1.408, 18.666], [6.021, 2.794, 18.666], [5.998, 4.233, 16.676], [3.968, 11.277, 20.651], [3.991, 1.407, 22.637], [5.994, 2.817, 22.638], [5.998, 4.233, 20.648], [3.991, 5.649, 16.676], [3.991, 7.071, 18.666], [5.994, 8.475, 18.662], [5.999, 9.897, 16.676], [3.996, 5.643, 20.647], [3.991, 7.072, 22.638], [5.998, 8.481, 22.641], [5.998, 9.897, 20.648], [0.001, 0.023, 24.659], [0.004, 1.408, 26.626], [1.97, 2.801, 26.622], [1.993, 4.233, 24.636], [0.028, 11.301, 28.584], [0.005, 1.408, 30.597], [1.997, 2.824, 30.602], [1.993, 4.233, 28.607], [0.005, 5.656, 24.632], [0.005, 7.072, 26.626], [1.998, 8.499, 26.649], [1.993, 9.898, 24.635], [7.992, 5.65, 28.612], [0.005, 7.072, 30.597], [1.994, 8.505, 30.574], [1.994, 9.897, 28.607], [3.995, 11.3, 24.632], [3.991, 1.408, 26.626], [6.021, 2.794, 26.626], [5.998, 4.233, 24.636], [3.968, 11.277, 28.611], [3.991, 1.407, 30.597], [5.994, 2.817, 30.597], [5.998, 4.233, 28.607], [3.991, 5.649, 24.636], [3.991, 7.071, 26.626], [5.994, 8.475, 26.622], [5.999, 9.897, 24.636], [3.996, 5.643, 28.607], [3.991, 7.072, 30.598], [5.998, 8.481, 30.601], [5.998, 9.897, 28.607]]}, "superlattice_after_relaxing": {"cell_A": [[7.992, 0.0, 0.0], [0.0, 11.302, 0.0], [0.0, 0.0, 31.597]], "symbols": ["Al", "P", "Al", "P", "Al", "P", "Ga", "P", "Al", "P", "Al", "P", "Al", "P", "Ga", "P", "Al", "Sb", "Al", "P", "Ga", "P", "Al", "P", "Al", "Sb", "Al", "P", "Al", "Sb", "Ga", "P", "Al", "P", "Al", "P", "Al", "P", "Ga", "P", "Al", "P", "Al", "P", "Al", "P", "Ga", "P", "Al", "Sb", "Al", "P", "Ga", "P", "Al", "P", "Al", "Sb", "Al", "P", "Al", "Sb", "Ga", "P", "Ge", "Si", "Ge", "Ge", "Ge", "Ge", "Ge", "Ge", "Ge", "Ge", "Ge", "Ge", "Ge", "Ge", "Ge", "Si", "Ge", "Ge", "Ge", "Ge", "Ge", "Ge", "Ge", "Ge", "Ge", "Ge", "Ge", "Ge", "Ge", "Ge", "Ge", "Ge", "Ge", "Si", "Ge", "Ge", "Ge", "Ge", "Ge", "Ge", "Ge", "Ge", "Ge", "Ge", "Ge", "Ge", "Ge", "Si", "Ge", "Ge", "Ge", "Ge", "Ge", "Ge", "Ge", "Ge", "Ge", "Ge", "Ge", "Ge", "Ge", "Ge", "Ge", "Ge"], "positions_A": [[0.001, -0.055, 0.99], [-0.001, 1.329, 2.947], [1.842, 2.811, 2.941], [1.948, 4.195, 0.99], [0.001, -0.014, 4.926], [7.988, 1.342, 6.871], [1.966, 2.694, 6.857], [1.921, 4.122, 4.926], [0.003, 5.626, 1.018], [0.001, 6.99, 3.007], [1.858, 8.481, 2.967], [1.948, 9.828, 0.981], [0.002, 5.596, 4.958], [0.001, 7.003, 6.873], [1.851, 8.469, 6.847], [1.931, 9.868, 4.922], [3.996, 11.071, 0.89], [3.997, 1.345, 2.952], [6.15, 2.816, 2.933], [6.044, 4.195, 0.977], [3.995, 11.13, 5.038], [3.997, 1.335, 6.882], [6.022, 2.698, 6.855], [6.076, 4.12, 4.923], [3.993, 5.444, 0.84], [3.997, 6.992, 2.914], [6.135, 8.482, 2.979], [6.045, 9.827, 0.996], [3.998, 5.301, 4.875], [3.997, 6.988, 6.847], [6.142, 8.47, 6.851], [6.061, 9.87, 4.93], [0.002, -0.031, 8.808], [0.002, 1.327, 10.779], [1.832, 2.812, 10.751], [1.926, 4.134, 8.779], [0.005, -0.027, 12.757], [7.997, 1.374, 14.695], [1.988, 2.741, 14.67], [1.915, 4.129, 12.716], [0.003, 5.607, 8.799], [0.001, 7.001, 10.771], [1.855, 8.504, 10.754], [1.933, 9.857, 8.779], [0.005, 5.602, 12.744], [-0.001, 7.02, 14.66], [1.847, 8.504, 14.67], [1.927, 9.856, 12.72], [3.994, 11.104, 8.697], [3.996, 1.349, 10.79], [6.162, 2.811, 10.747], [6.072, 4.133, 8.774], [3.994, 11.094, 12.863], [3.992, 1.349, 14.667], [6.006, 2.717, 14.641], [6.084, 4.127, 12.714], [3.998, 5.325, 8.837], [3.996, 7.003, 10.818], [6.138, 8.505, 10.752], [6.059, 9.859, 8.779], [3.997, 5.281, 12.761], [3.998, 7.02, 14.697], [6.146, 8.508, 14.66], [6.067, 9.861, 12.714], [0.001, 0.115, 16.72], [0.002, 1.506, 18.683], [1.958, 2.892, 18.671], [1.985, 4.229, 16.628], [0.027, 11.371, 20.616], [0.003, 1.493, 22.625], [1.994, 2.914, 22.648], [1.996, 4.329, 20.653], [-0.005, 5.69, 16.639], [0.005, 7.165, 18.615], [1.996, 8.603, 18.674], [1.968, 9.962, 16.627], [7.99, 5.744, 20.619], [0.004, 7.16, 22.619], [1.992, 8.594, 22.626], [1.994, 9.976, 20.65], [3.994, 11.361, 16.651], [3.992, 1.504, 18.638], [6.032, 2.89, 18.679], [6.003, 4.217, 16.624], [3.967, 11.362, 20.622], [3.991, 1.495, 22.613], [5.996, 2.908, 22.646], [5.994, 4.327, 20.657], [3.998, 5.597, 16.852], [3.988, 7.164, 18.707], [5.992, 8.576, 18.635], [6.022, 9.965, 16.613], [3.995, 5.745, 20.68], [3.99, 7.163, 22.657], [5.997, 8.57, 22.652], [5.995, 9.973, 20.644], [0.0, 0.117, 24.653], [0.003, 1.494, 26.622], [1.968, 2.89, 26.649], [1.989, 4.319, 24.653], [0.027, 11.394, 28.576], [0.005, 1.424, 30.627], [1.983, 2.854, 30.617], [2.002, 4.328, 28.644], [0.004, 5.748, 24.622], [0.003, 7.156, 26.627], [1.998, 8.587, 26.672], [1.989, 9.988, 24.651], [7.991, 5.74, 28.62], [0.008, 7.096, 30.646], [1.983, 8.533, 30.569], [2.0, 9.998, 28.634], [3.994, 11.39, 24.612], [3.991, 1.499, 26.6], [6.022, 2.883, 26.652], [6.001, 4.319, 24.653], [3.965, 11.4, 28.594], [3.99, 1.419, 30.651], [6.008, 2.844, 30.606], [5.989, 4.327, 28.642], [3.99, 5.732, 24.632], [3.99, 7.161, 26.599], [5.992, 8.566, 26.65], [6.001, 9.988, 24.652], [3.996, 5.758, 28.574], [3.987, 7.087, 30.608], [6.007, 8.506, 30.607], [5.988, 9.998, 28.644]]}, "run_times": ["r²SCAN+rVV10 relaxation of a strained layer in VASP, 2 runs (32 atoms): 1,670 to 1,874 s each on 16 vCPUs (AMD EPYC, Intel Xeon).", "r²SCAN and HSE06 levels of a strained layer in VASP, 2 runs (32 atoms): 1,138 to 3,220 s each on 16 vCPUs (AMD EPYC, Intel Xeon).", "r²SCAN levels of a strained layer, without and with spin–orbit coupling, in VASP, 2 runs (32 atoms): 486 to 1,085 s each on 16 vCPUs (AMD EPYC).", "r²SCAN relaxation of the superlattice in VASP (128 atoms): 2,531 s on 60 vCPUs (AMD EPYC)."]}